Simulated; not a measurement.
{"formula": "HoCoO3", "space_group": "Pnma", "property": "relaxed structure and ground state", "method": {"name": "r²SCAN", "program": "our DFT code", "in_general": "The crystal is relaxed with density functional theory in our DFT code, a plane-wave PAW code, using r²SCAN, a meta-GGA functional, with spin. DFT starts from a learned potential's guess (PET-MAD or PET-OMat) where that lies near the starting structure, and from the starting structure too where the guess goes far. A few collinear magnetic orders are tried wherever a moment survives, and the relaxation keeps the starting symmetry unless such an order lowers it. All this is at 0 K, for perfectly ordered crystals, without zero-point energy, spin–orbit coupling, a Hubbard U or long-range dispersion forces.", "caveats": ["Holding 4f in the core leaves false steps in formation energy. Beyond La's own error against measurement, our sesquioxides in plain r²SCAN are bound too weakly by 0.4 eV for each Pr, 0.25 for Nd and 0.1 for Sm, and too strongly by up to 0.1 for Tb to Er and 0.2 for Tm.", "The steps are smaller in alloys. The energy above competing phases mostly cancels these steps. A frozen 4f shell overstates the lanthanides' contraction. In our r²SCAN tests against measured cells, insulators' volumes were typically 2% too large with Pr or Nd and 1 to 2% too small with Dy to Tm, against 0.5% too large with Y, La or Lu.", "Our PAW files hold the 4f electrons of Ho in the core, as those of a trivalent ion, so its 4f moments and levels are left out unless a method treats that shell by name."]}, "notes": ["Ho is calculated as trivalent, with its 4f electrons held in the core, so their moment and levels are left out. Its PAW file is pslibrary's, regenerated by Quantum ESPRESSO 7.5's atomic code with an added f projector that was set by agreement with VASP.", "Holding 4f in the core leaves false steps in formation energy. Beyond La's own error against measurement, our sesquioxides in plain r²SCAN are bound too weakly by 0.4 eV for each Pr, 0.25 for Nd and 0.1 for Sm, and too strongly by up to 0.1 for Tb to Er and 0.2 for Tm. Gd's and Lu's, with 4f in the valence, are 0.15 and 0.2 too weak on that scale. The steps are smaller in alloys. The energy above competing phases mostly cancels these steps. A frozen 4f shell overstates the lanthanides' contraction. In our r²SCAN tests against measured cells, insulators' volumes were typically 2% too large with Pr or Nd and 1 to 2% too small with Dy to Tm, against 0.5% too large with Y, La or Lu."], "values": {"volume_Å3_per_atom": 10.08, "density_g_per_cm3": 8.95, "band_gap_eV": 1.06, "least_direct_gap_eV": 1.06, "magnetic_order_without_4f_moments": "none"}, "structure": {"cell": {"a": 5.413, "b": 7.32, "c": 5.09}, "sites": [["Ho", "4c", 0.0735, 0.25, 0.4795], ["Co", "4a", 0, 0, 0], ["O", "4c", 0.4725, 0.25, 0.6006], ["O", "8d", 0.1986, 0.5502, 0.6922]], "relaxed_in": "r²SCAN", "starting_structure": "a measured one from the Crystallography Open Database", "before_relaxation": {"space_group": "Pnma", "cell": {"a": 5.416, "b": 7.375, "c": 5.144}, "sites": [["Ho", "4c", 0.068, 0.25, 0.482], ["Co", "4a", 0, 0, 0], ["O", "4c", 0.4747, 0.25, 0.5957], ["O", "8d", 0.1999, 0.5485, 0.6952]]}}, "measured": ["Measured at an unlisted temperature: a = 5.416 Å, b = 7.375 Å and c = 5.144 Å (Alonso et al., Journal of Materials Chemistry 16, 1555, 2006; COD 7221402). The relaxed volume is 1.8% smaller. In the measured cell, the relaxed fractional coordinates put every atom within 0.04 Å of its measured place."], "notes_on_the_results": {"notes": ["Relaxed HoCoO₃: space group Pnma, 20 atoms in the primitive cell, 10.08 Å³ per atom, 8.95 g/cm³", "Neighbours: Ho has 8 O at 2.21 to 2.54 Å [1 more O at 3.00 Å]. Co has 6 O (2 at 1.91 and 4 at 1.94 Å) [CoO₆ octahedron]. O1 has 2 Co at 1.91 Å (148° apart) and 2 Ho at 2.21 and 2.25 Å. O2 has 2 Co at 1.94 Å (147° apart) and 3 Ho (1 at 2.25, 1 at 2.41 and 1 at 2.54 Å). The shortest Ho–Co distance is 2.95 Å, Ho–Ho 3.58 Å and Co–Co 3.66 Å.", "Formation energy: −2.658 eV per atom, from hcp Ho (space group P6_3/mmc; taken without spin, though weak 5d moments would lower it by about 20 meV per atom), ferromagnetic fcc Co (space group Fm-3m, lower in r²SCAN than its usual form) and O₂ molecules.", "Magnetism: no moments. Ho's 4f moment is left out, since its 4f electrons are held in the core.", "This is the lowest state found from six collinear starts. With each relaxed and with the full k-points, this state lies 289 meV per Co below parallel spins.", "Band gap (r²SCAN): 1.06 eV, direct, at Γ."]}, "run_times": {"this_calculation": ["Our DFT code, r²SCAN single point, 5 runs (20 atoms): from 5 s (36 k-points, light settings) to 41 s (54 k-points, spin-polarised) on 4 vCPUs (AMD EPYC), summing to 2.2 min.", "Our DFT code, r²SCAN single point, 6 runs (spin-polarised): from 13 s (20 atoms, 90 k-points, light settings) to 52 s (40 atoms, 48 k-points, light settings) on 16 vCPUs, summing to 2.5 min.", "Our DFT code, r²SCAN relaxation, 5 runs (20 atoms): from 12 s (200 k-points, 5 steps) to 86 s (200 k-points, spin-polarised, 5 steps) on 16 vCPUs (AMD EPYC), summing to 3.2 min.", "Our DFT code, r²SCAN single point with band energies (20 atoms, 54 k-points, bands at 80 k-points): 7 s on 16 vCPUs (AMD EPYC).", "Our DFT code, r²SCAN single point with band energies (20 atoms, 54 k-points, bands at 16 k-points): 8 s on 4 vCPUs (AMD EPYC).", "Together these used 1.7 vCPU-hours."]}}